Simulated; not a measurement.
{"formula": "CsTa3O6(SeO3)2", "space_group": "P-3m1", "property": "infrared spectrum", "method": {"name": "r²SCAN, from the harmonic vibrations at Γ and the Born charges", "program": "dft", "known_error": "In our tests of r²SCAN on 200 measured infrared and Raman lines of 41 crystals, half of the frequencies were within 1.6% and nine in ten within 7%, soft ones worst, but no intensity was compared with a measurement."}, "notes": ["By symmetry, the optical modes are 6A1g + 8Eg, seen in Raman spectra alone; 7A2u + 9Eu, seen in infrared spectra alone; and 2A1u + 2A2g, seen in neither.", "Only a few kinds of bond are examined in naming a mode's motion, so it may also stretch others.", "The lines are at their harmonic, transverse frequencies, and a negative one is imaginary. Stability away from Γ wasn't calculated. Intensities are areas, averaged over directions and for a mole of the formula as it's written. A relative one has the largest as 100, and is null where symmetry forbids the line. Brackets give the direction of the field that is absorbed. Only the main shares of the kinetic energy are given.", "The values leave out spin–orbit coupling.", "The remaining notes are on the crystal's structure and ground state.", "In a wide-gap oxide of Ti, V, Nb, Ta, Mo or W, the gap in r²SCAN is typically 0 to 15% below the measured edge of absorption, by our tests."], "caution": "Some of these results are doubtful; see the notes after them.", "values": {"infrared_active_lines": 16, "strongest_line_cm-1": 609, "its_intensity_km_per_mol": 13169, "total_intensity_km_per_mol": 25687, "highest_polar_longitudinal_frequency_cm-1": 985, "lines": [{"frequency_cm-1": -21, "symmetry": "A2g", "relative_intensity": null, "raman_active": false, "kinetic_energy": "O 100%"}, {"frequency_cm-1": 52, "symmetry": "Eu (⊥ c)", "relative_intensity": 0, "raman_active": false, "kinetic_energy": "Cs 86%"}, {"frequency_cm-1": 60, "symmetry": "A2u (∥ c)", "relative_intensity": 0, "raman_active": false, "kinetic_energy": "Cs 87%"}, {"frequency_cm-1": 77, "symmetry": "Eg", "relative_intensity": null, "raman_active": true, "kinetic_energy": "O 86%"}, {"frequency_cm-1": 94, "symmetry": "Eg", "relative_intensity": null, "raman_active": true, "kinetic_energy": "Se 58%, O 28%"}, {"frequency_cm-1": 113, "symmetry": "A1u", "relative_intensity": null, "raman_active": false, "kinetic_energy": "O 100%"}, {"frequency_cm-1": 114, "symmetry": "Eu (⊥ c)", "relative_intensity": 46, "raman_active": false, "kinetic_energy": "Ta 43%, O 42%"}, {"frequency_cm-1": 125, "symmetry": "A1g", "relative_intensity": null, "raman_active": true, "kinetic_energy": "Se 52%, Ta 25%, O 22%"}, {"frequency_cm-1": 127, "symmetry": "Eu (⊥ c)", "relative_intensity": 13, "raman_active": false, "kinetic_energy": "O 67%, Se 32%"}, {"frequency_cm-1": 152, "symmetry": "A2u (∥ c)", "relative_intensity": 0, "raman_active": false, "kinetic_energy": "Se 56%, Ta 29%"}, {"frequency_cm-1": 184, "symmetry": "A1g", "relative_intensity": null, "raman_active": true, "kinetic_energy": "Ta 68%, Se 27%"}, {"frequency_cm-1": 193, "symmetry": "A2g", "relative_intensity": null, "raman_active": false, "kinetic_energy": "O 100%"}, {"frequency_cm-1": 203, "symmetry": "A1u", "relative_intensity": null, "raman_active": false, "kinetic_energy": "O 100%"}, {"frequency_cm-1": 213, "symmetry": "Eg", "relative_intensity": null, "raman_active": true, "kinetic_energy": "Ta 69%, O 22%"}, {"frequency_cm-1": 225, "symmetry": "Eu (⊥ c)", "relative_intensity": 7, "raman_active": false, "kinetic_energy": "O 92%"}, {"frequency_cm-1": 249, "symmetry": "A2u (∥ c)", "relative_intensity": 0, "raman_active": false, "kinetic_energy": "Ta 94%"}, {"frequency_cm-1": 262, "symmetry": "Eu (⊥ c)", "relative_intensity": 4, "raman_active": false, "kinetic_energy": "Ta 89%"}, {"frequency_cm-1": 271, "symmetry": "Eg", "relative_intensity": null, "raman_active": true, "kinetic_energy": "O 92%"}, {"frequency_cm-1": 338, "symmetry": "Eu (⊥ c)", "relative_intensity": 0, "raman_active": false, "kinetic_energy": "O 97%"}, {"frequency_cm-1": 357, "symmetry": "A2u (∥ c)", "relative_intensity": 4, "raman_active": false, "kinetic_energy": "O 84%"}, {"frequency_cm-1": 387, "symmetry": "Eg", "relative_intensity": null, "raman_active": true, "kinetic_energy": "O 99%"}, {"frequency_cm-1": 401, "symmetry": "A1g", "relative_intensity": null, "raman_active": true, "kinetic_energy": "O 98%"}, {"frequency_cm-1": 424, "symmetry": "Eu (⊥ c)", "relative_intensity": 1, "raman_active": false, "kinetic_energy": "O 96%"}, {"frequency_cm-1": 426, "symmetry": "Eg", "relative_intensity": null, "raman_active": true, "kinetic_energy": "O 96%"}, {"frequency_cm-1": 541, "symmetry": "A2u (∥ c)", "relative_intensity": 7, "raman_active": false, "kinetic_energy": "O 84%"}, {"frequency_cm-1": 588, "symmetry": "A1g", "relative_intensity": null, "raman_active": true, "kinetic_energy": "O 85%"}, {"frequency_cm-1": 609, "symmetry": "Eu (⊥ c)", "relative_intensity": 100, "raman_active": false, "kinetic_energy": "O 93%"}, {"frequency_cm-1": 632, "symmetry": "Eg", "relative_intensity": null, "raman_active": true, "kinetic_energy": "O 88%", "motion": "stretches Se–O"}, {"frequency_cm-1": 663, "symmetry": "Eu (⊥ c)", "relative_intensity": 0, "raman_active": false, "kinetic_energy": "O 84%", "motion": "stretches Se–O"}, {"frequency_cm-1": 673, "symmetry": "Eg", "relative_intensity": null, "raman_active": true, "kinetic_energy": "O 89%"}, {"frequency_cm-1": 783, "symmetry": "A2u (∥ c)", "relative_intensity": 0, "raman_active": false, "kinetic_energy": "O 91%", "motion": "stretches Se–O"}, {"frequency_cm-1": 787, "symmetry": "A1g", "relative_intensity": null, "raman_active": true, "kinetic_energy": "O 92%", "motion": "stretches Se–O"}, {"frequency_cm-1": 934, "symmetry": "A2u (∥ c)", "relative_intensity": 11, "raman_active": false, "kinetic_energy": "O 97%"}, {"frequency_cm-1": 1038, "symmetry": "A1g", "relative_intensity": null, "raman_active": true, "kinetic_energy": "O 98%"}]}, "structure": {"cell": {"a": 5.549, "c": 10.662}, "sites": [["Cs", "1a", 0, 0, 0], ["Ta", "1b", 0, 0, 0.5], ["Ta", "2d", "1/3", "2/3", 0.3016], ["Se", "2d", "1/3", "2/3", 0.7501], ["O", "6i", 0.1658, 0.8342, 0.3918], ["O", "6i", 0.4925, 0.5075, 0.8233]], "relaxed_in": "r²SCAN", "starting_structure": "a measured one from the Crystallography Open Database"}, "ground_state": {"method": "r²SCAN", "program": "dft", "energy_above_hull_meV_per_atom": 0, "magnetic_order": "none"}, "notes_on_the_results": {"notes": ["The Born charges, as means over directions and each element's atoms, are 1.44 for Cs, 7.43 for Ta, 2.93 for Se and −2.47 for O. A line's dipole needn't follow from the mean Born charges, since their principal values run from 4.44 to 9.41 for Ta, from 1.23 to 3.78 for Se and from −6.34 to −0.94 for O.", "The lowest vibration at Γ, at 21i cm⁻¹, is too near zero to tell whether the crystal would distort."]}, "run_times": {"this_property": ["r²SCAN DFPT Γ-point phonons, permittivity and Born charges with their ground state (18 atoms, 48 k-points, further k-points of its own for the field's response): 40 s on 16 vCPUs (AMD EPYC)."]}}